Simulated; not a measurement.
{"formula": "Ba3SrTi4O12", "space_group": "I4mm", "property": "core-level shift in X-ray photoemission", "of": {"line": "Ba 3d", "reference": "barium, in space group 229"}, "method": {"name": "r²SCAN without spin–orbit coupling, with a core electron taken out of one atom in a supercell of 80 atoms, and the valence electrons relaxed (ΔSCF). Our own script subtracts the reference crystal's result", "program": "VASP 6.6.1, with our DFT code and pydefect 0.10.1 for a charged supercell's images", "known_error": "In our tests on 16 lines of oxides with a gap, 11 shifts were 0.4 to 1.5 eV above the measured ones, by 1.1 on average, and the others, which were Ti's and those of the narrow-gap Bi₂O₂Se, were up to 0.8 below them."}, "notes": ["The hole leaves the supercell charged. The screening part includes a correction of +0.38 eV for its periodic images, with the electrons' permittivity of 5.1 to 5.7 that our DFT code gives in r²SCAN.", "Counted from the valence band's top, as the known error's measurements of such crystals are too, a shift tells as much of that top as of the atom's charge. Counted from the Fermi level, as most spectra are, the line would lie higher by up to that top's real distance from the conduction band. The top is r²SCAN's, whose error differs between kinds of state, so a small shift between two crystals with unlike tops may be the functional's.", "The sites of Ba are numbered as the structure lists them, and a value without a site is the mean over its atoms.", "A positive shift is a higher binding energy than the reference's. The initial-state part is from the level's depth in the ground state, and the screening part is positive where the hole is screened less well than in the reference. Satellites, vibrations and surfaces are left out.", "The level's depth is from the crystal's own cell, and the screening part from two runs of the supercell with the same settings, with the hole and without. There the hole's atom is a species of its own, and the others may have softer PAW files.", "The reference was calculated at its measured structure.", "The remaining notes are on the crystal's structure and ground state.", "The gap in r²SCAN is typically 20 to 30% too narrow, by our tests."], "structure": {"cell": {"a": 7.912, "c": 8.123}, "sites": [["Ba", "2a", 0, 0, 0], ["Ba", "4b", 0, 0.5, 0.0006], ["Sr", "2a", 0, 0, 0.5089], ["Ti", "8c", 0.2492, 0.2492, 0.2591], ["O", "8c", 0.2466, 0.2466, 0.4848], ["O", "8d", 0.2476, 0, 0.7399], ["O", "8d", 0.2492, 0, 0.2408]], "relaxed_in": "r²SCAN", "starting_structure": "an ordered model of a disordered alloy, made by putting other elements into a structure from the Materials Project or the Crystallography Open Database and relaxing it with the learned potential PET-OMat"}, "values": {"binding_energy_from_the_valence_band_top_eV": 777.29, "binding_energy_shift_eV": -3.21, "initial_state_part_eV": -4.94, "screening_part_eV": 1.73, "binding_energy_from_the_valence_band_top_by_site_eV": {"Ba1": 777.32, "Ba2": 777.27}, "binding_energy_shift_by_site_eV": {"Ba1": -3.18, "Ba2": -3.23}, "initial_state_part_by_site_eV": {"Ba1": -4.91, "Ba2": -4.96}, "screening_part_by_site_eV": {"Ba1": 1.73, "Ba2": 1.73}, "counted_from": "the valence band's top", "reference_counted_from": "the Fermi level"}, "ground_state": {"method": "r²SCAN", "program": "our DFT code", "energy_above_hull_meV_per_atom": 6, "magnetic_order": "none"}, "run_times": {"this_property": ["Our DFT code, r²SCAN DFPT permittivity and Born charges with their ground state (20 atoms, 72 k-points, further k-points of its own for the field's response): 20 s on 16 vCPUs (AMD EPYC).", "pydefect, image-charge correction: 2 s on 4 vCPUs (AMD EPYC).", "Its runs, timed or not, include those on its reference."]}}